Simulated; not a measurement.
{"step": "Si2H6* → SiH3SiH2* + H*", "covered_by": "F*, 25 in the cell, or 16.3 a nm²", "face": "NbSi₂(10-12)", "about": "Part of a network of reactions for the thermal atomic layer deposition of NbSi2 on itself. The slab was cut from the crystal at rev-vdW-DF2's lattice (a = 4.810, c = 6.607 Å), and is 7.6 Å thick, with its lowest 52% of atoms held and Si outermost. In rev-vdW-DF2 it had the lowest surface energy, by only 1 to 3%, of 24 endings of 6 low-index faces that aren't polar, each in its smallest cell, at chemical potentials midway between those of the film's equilibria with its two neighbouring solids. In rev-vdW-DF2's tests of this slab with Cl, CO and an adatom, a finer k-mesh than the energies' moved an energy of adsorption by up to 0.006 eV (0.5%), a wider cell (where the site was the same) by 0.01 eV (1.0%), and more held layers by 0.03 eV (2.5%), where the percentages are of those energies' mean size.", "method": "Plane-wave PAW DFT in our DFT code. rev-vdW-DF2 made the structures and vibrations, from starts that learned potentials proposed, and r²SCAN+rVV10, optB88-vdW and RPBE are single points on those structures. optB88-vdW is close kin to rev-vdW-DF2, so their agreement shows little. RPBE has no dispersion, so it binds large fragments too weakly, to the slab and to each other. A star marks what is adsorbed. Energies are electronic, with no zero-point energy unless they say so. PET-MAD ran with D3 dispersion. The slab is Nb27Si60, with its lowest 45 atoms held, in a cell of 1.53 nm² by 25 Å, with a dipole correction. Its k-mesh is 2×2 shifted for structures and 3×3 shifted for energies, which are extrapolated from a Gaussian smearing of 0.2 eV. Each energy had a search for lower electronic states. rev-vdW-DF2's also tested for a magnet, and the other methods have spin only where it found one. In a bond or a structure the slab's atoms are marked (s) and the layer's (l), and z is from the slab's highest atom under the layer alone. Atoms count as bonded within 1.22 times the sum of their covalent radii plus 0.1 Å, and hollows of different stacking aren't told apart. Wavenumbers are with the slab held still, so by the reduced mass the stretch of a bond to one of its atoms is too low, by up to about half where that atom is much the lighter. The layer is held still too, so the stretch of a heavy atom's bond to one of its light atoms can be several times too low. The layer's copies are spectators, and whatever the equation names is added to them. Every structure has that same count, which stay whole on the slab but are arranged anew, and its energy is taken against the layer alone, as its own search arranged it, which needn't be the lowest way. What is added can squeeze the spectators into the rest of a small cell, which can cost more than on a wide face at this coverage. Only a metal atom that is added, bare or in a complex, may bond to spectators, and not if one of its ligands is their like. Any other bond to one counts as another species, and so as another step. Whether such a layer would form, or last at a process's temperature, isn't tested here. Each reactant and product is at its lowest found, in a cell of its own with the whole layer. But Si2H6* was sought by landing the free molecule, so a lower form may lie behind a barrier. A path may pass through such a form, and the values still count from the given one.", "the_layer_alone_in_rev-vdW-DF2": {"copies_by_their_bonds": {"F to 1 Si": 13, "F to 1 Nb and 1 Si": 10, "F to 2 Nb and 1 Si": 2}, "copies_under_a_slab_atom": 3, "it_rebuilds_the_face": "It moves atoms of the slab by up to about 1.6 Å."}, "search": "The learned potential PET-MAD began 18 scans and 40 guesses with the bonds half made, tried tops in 112 further arrangements of the spectators, and refined the lowest. DFT tried 3 of its lowest paths, and a lower one may exist. Moves between sites, of the spectators too, are taken to be faster than the step.", "known_errors": ["Against 15 barriers of small molecules on Ru, Rh, Ir and NiAl, derived from measurements (three are those of functionals that match molecular beams, one of them RPBE), the mean absolute error was 0.41 eV (46% of the mean size) in rev-vdW-DF2, 0.50 (55%) in r²SCAN+rVV10, 0.35 (39%) in optB88-vdW and 0.16 (18%) in RPBE. On average rev-vdW-DF2 put the 7 from the gas 0.56 eV (77%) too low, the 5 splittings on the surface 0.29 eV (31%) too low and the 3 recombinations 0.28 eV (22%) too high. In rev-vdW-DF2, 29 differences between them of over 0.2 eV (0.87 on average) were 58% off, and 86% had the right sign. So rev-vdW-DF2 missed our pass mark (0.2 eV and 25%, with differences under 50% off and 85% right in sign). RPBE met it. Trends between faces are barely tested. No measured case had a halogen, a precursor or a large ligand, or was on Mo or a silicide.", "That check is of clean faces. Among spectators only two values were checked, water's binding among O on Ru and CO's barrier to burning among O on Rh (with 0.44 of a layer, against the measured 0.5), and the mean absolute error was 0.18 eV (20% of the mean size) in rev-vdW-DF2, 0.33 (37%) in r²SCAN+rVV10, 0.18 (21%) in optB88-vdW and 0.27 (30%) in RPBE. These are too few for a pass.", "A lower arrangement may exist. A fragment that is no step's reactant has seldom had such a start.", "Of 161 random states and tops on covered faces, a search twice as long from another seed found one lower by over 0.1 eV for 29 (18%), by 1.12 eV at most, and only a higher one for 25. It found one for 1 of the 2 that had none.", "In 14 random cases with no spin in the narrower cells, VASP's r²SCAN+rVV10 gave the saddles' heights over their two ends within 0.008 eV of this program's on average (1.0% of their mean size), and 0.04 eV at worst."], "outcome": "The top is a saddle that was converged on DFT's forces, with a negative curvature along its mode. DFT relaxations from its two sides gave the structures before and after it. Those could stop at 0.05 eV/Å, so either may be a shelf and no true minimum.", "top_above_the_reactants_eV": {"covered": {"rev-vdW-DF2": 1.56, "r²SCAN+rVV10": 1.69, "optB88-vdW": 1.72, "RPBE": 1.87, "range": "0.31 eV, 18% of their mean size (0.16 eV without RPBE)"}, "clean": {"rev-vdW-DF2": 0.0, "r²SCAN+rVV10": 0.0, "optB88-vdW": 0.01, "RPBE": 0.01}}, "top_above_the_free_molecule_eV": {"covered": {"rev-vdW-DF2": 1.25, "r²SCAN+rVV10": 1.35, "optB88-vdW": 1.27, "RPBE": 2.05, "range": "0.80 eV, 54% of their mean size (0.10 eV without RPBE)", "signs": "agree"}, "clean": {"rev-vdW-DF2": -0.98, "r²SCAN+rVV10": -1.0, "optB88-vdW": -0.81, "RPBE": -0.13}}, "top_above_the_products_eV": {"covered": {"rev-vdW-DF2": 1.17, "r²SCAN+rVV10": 1.34, "optB88-vdW": 1.09, "RPBE": 0.83, "range": "0.51 eV, 46% of their mean size (0.25 eV without RPBE)"}, "clean": {"rev-vdW-DF2": 1.02, "r²SCAN+rVV10": 1.2, "optB88-vdW": 0.78, "RPBE": 0.79}}, "reaction_energy_eV": {"covered": {"rev-vdW-DF2": 0.4, "r²SCAN+rVV10": 0.35, "optB88-vdW": 0.62, "RPBE": 1.05, "range": "0.70 eV, 116% of their mean size (0.27 eV without RPBE)", "signs": "agree"}, "clean": {"rev-vdW-DF2": -1.02, "r²SCAN+rVV10": -1.2, "optB88-vdW": -0.77, "RPBE": -0.79}}, "rise_of_the_top_from_the_clean_face_eV": {"rev-vdW-DF2": 2.23, "r²SCAN+rVV10": 2.35, "optB88-vdW": 2.07, "RPBE": 2.18, "range": "0.28 eV, 13% of their mean size (0.28 eV without RPBE)", "signs": "agree"}, "rates": {"about": "By transition-state theory, at kT/h over the highest in free energy of the top and the two sides, with no tunnelling, diffusion or count of equivalent paths. Where two fragments meet, a constant is per site, and is to be multiplied by both coverages. The adsorbate's atoms vibrate harmonically on a rigid slab, with imaginary modes and those under 50 cm⁻¹ raised to that, which understates the entropy of what is loosely bound. They leave out the layer's own vibrations and the entropy of its arrangements.", "°C": [200, 300, 400], "forward": {"rev-vdW-DF2_zero_point_change_to_the_top_eV": -0.07, "rev-vdW-DF2_prefactor_over_the_top_at_300_°C_per_s": "3.2e+11", "log10_rate_constant_per_s": {"rev-vdW-DF2": [-4.5, -1.7, 0.3], "r²SCAN+rVV10": [-5.8, -2.8, -0.6], "optB88-vdW": [-6.1, -3.0, -0.8], "RPBE": [-7.7, -4.4, -2.0], "range": [3.2, 2.7, 2.3], "range_without_RPBE": [1.6, 1.3, 1.1]}}, "backward": {"rev-vdW-DF2_zero_point_change_to_the_top_eV": -0.07, "rev-vdW-DF2_prefactor_over_the_top_at_300_°C_per_s": "1.4e+13", "log10_rate_constant_per_s": {"rev-vdW-DF2": [1.4, 3.5, 5.0], "r²SCAN+rVV10": [-0.5, 2.0, 3.7], "optB88-vdW": [2.2, 4.2, 5.5], "RPBE": [5.0, 6.5, 7.6], "range": [5.5, 4.5, 3.9], "range_without_RPBE": [2.7, 2.2, 1.8]}}, "from_the_gas": {"about": "Of an ideal gas that is trapped at every collision, and then either leaves or takes this step, on 15 sites a nm². It assumes a free way to where the path begins, which may be a ready hole in the layer, so the real chance may be orders of magnitude lower.", "collisions_per_site_and_s_at_10_Pa": [10000.0, 9300.0, 8600.0], "log10_chance_per_collision_if_the_way_in_is_free": {"rev-vdW-DF2": [-17.0, -14.6, -12.8], "r²SCAN+rVV10": [-18.1, -15.5, -13.6], "optB88-vdW": [-17.2, -14.7, -13.0], "RPBE": [-25.6, -21.6, -18.8], "range": [8.6, 7.0, 6.0], "range_without_RPBE": [1.1, 0.9, 0.8]}}}, "in_rev-vdW-DF2": {"apart": {"Si2H6*": "it lies clear of the slab", "H*": "H to 2 Nb", "SiH3SiH2*": "Si to 1 Si"}, "along_the_path": {"before": {"eV_against_the_top_on_the_structures_mesh": -0.48, "parting_Si5–H6_Å": 1.57, "bonded": "H to 1 Si"}, "top": {"eV_against_the_top_on_the_structures_mesh": 0.0, "parting_Si5–H6_Å": 1.79, "bonded": "Si to 1 Si; H to 1 Si"}, "after": {"eV_against_the_top_on_the_structures_mesh": -0.56, "parting_Si5–H6_Å": 2.57, "bonded": "Si to 1 Si; H to 1 Nb and 1 Si"}}, "at_the_top": {"bonds_to_the_slab_Å": {"Si5–Si(s)": [2.75], "H6–Si(s)": [1.69]}, "own_bonds_Å": {"Si1–H2": 1.48, "Si1–H3": 1.5, "Si1–H4": 1.48, "Si1–Si5": 2.35, "Si5–H6": 1.79, "Si5–H7": 1.48, "Si5–H8": 1.5}, "bader_charge_e": 0.02, "bader_charges_e": {"Si1": 2.29, "H2": -0.61, "H3": -0.62, "H4": -0.6, "Si5": 1.38, "H6": -0.63, "H7": -0.58, "H8": -0.6}, "work_function_eV": {"the_layer_alone": 6.32, "with_it": 6.21}, "wavenumbers_cm-1": "482i 53 77 106 145 169 253 346 407 461 550 602 655 732 822 888 903 907 1300 2115 2149 2213 2219 2236", "to_the_nearest_spectators_Å": ["H7–F(l) 2.30", "H4–F(l) 2.53", "H2–F(l) 2.60"], "structure_Å": "Si1 0.00 0.00 2.15; H2 1.43 -0.36 2.05; H3 -0.51 -0.24 3.54; H4 -0.30 1.38 1.71; Si5 -1.34 -1.49 0.93; H6 -1.26 -1.11 -0.82; H7 -1.44 -2.87 1.47; H8 -2.74 -0.97 0.75; Si(s) -0.24 -2.31 -1.44; F(l) 0.26 -4.40 1.24; F(l) -0.55 2.65 -0.47; F(l) 2.70 -1.26 -0.04"}}, "notes": ["Si2H6* is bound differently on the clean face (Si to 2 Nb and 1 Si; H to 1 Nb (×2)), so the two faces' values are of unlike states.", "The two faces' tops are bound in unlike ways, so their difference includes a change of path.", "In RPBE the reactant lies above the free molecule at this structure, so barriers and rates from that state mean little there."], "doubts": ["Some of these results are doubtful; see the notes after them."], "notes_on_the_results": {"doubts": ["Si2H6*, with the layer, moves an atom of the slab by about 1.56 Å, so it doesn't simply lie on the face as that was cut.", "On PET-MAD 33 of 112 starts of Si2H6* broke up, so it may split where it reaches the slab, as most of those starts put it in a ready hole in the layer. Its state is only the lowest that stayed whole.", "In rev-vdW-DF2 2 of 4 starts of Si2H6* on the clean face didn't stay as they were. The lowest of those became SiH3SiH2* + H*, 0.05 eV above the given state, which may be short-lived.", "On PET-MAD 15 of 40 starts of Si2H6* on the clean face broke up, so it may split as it lands. Its state is only the lowest that stayed whole.", "H*, with the layer, moves an atom of the slab by about 1.56 Å, so it doesn't simply lie on the face as that was cut.", "In rev-vdW-DF2 1 of 6 starts of H* didn't stay as they were. The lowest of those moved an atom of the surface by 2.3 Å, 0.95 eV below the given state, which may be short-lived.", "SiH3SiH2*, with the layer, moves an atom of the slab by about 1.86 Å, so it doesn't simply lie on the face as that was cut.", "In rev-vdW-DF2 1 of 5 starts of SiH3SiH2* didn't stay as they were. The lowest of those became SiH3SiH* + H*, 0.12 eV below the given state, which may be short-lived.", "In rev-vdW-DF2 1 of 6 starts of SiH3SiH2* on the clean face didn't stay as they were. The lowest of those became SiH2SiH2* + H*, 0.20 eV above the given state, which may be short-lived.", "The top, with the layer, moves an atom of the slab by about 2.14 Å, so it doesn't simply lie on the face as that was cut."]}, "run_times": ["a search for a fragment's layers with the learned potential PET-MAD (123 atoms): 4,929 s on 16 vCPUs (AMD EPYC).", "anneals by molecular dynamics, and relaxations with a learned potential, and not DFT (112 atoms): 161 s on one shared H100.", "relaxations with a learned potential, and not DFT (112 atoms): 2 s on one shared H100.", "rev-vdW-DF2 relaxation of a slab in our DFT code, 5 runs (112 atoms): 68 to 163 s each on 16 vCPUs (AMD EPYC, Intel Xeon).", "rev-vdW-DF2 single point on a slab in our DFT code, with a search for lower electronic states, 4 runs (112 to 120 atoms): 32 to 588 s each on 16 vCPUs (AMD EPYC, Intel Xeon).", "a search for a fragment's poses with the learned potential PET-MAD (95 atoms): 325 s on 16 vCPUs (AMD EPYC).", "a search for a step's saddles with the learned potential PET-MAD, 2 runs (95 to 120 atoms): 1,016 to 2,839 s each on 16 vCPUs (AMD EPYC, Intel Xeon).", "a search for a fragment's poses among spectators with the learned potential PET-MAD (120 atoms): 1,492 s on 16 vCPUs (AMD EPYC).", "rev-vdW-DF2 search for a saddle and its ends in our DFT code, with the learned potential PET-MAD choosing the steps (120 atoms): 5,339 s on 16 vCPUs (Intel Xeon).", "r²SCAN+rVV10 single point on a slab in our DFT code, with a search for lower electronic states, 2 runs (112 to 120 atoms): 146 to 254 s each on 16 vCPUs (AMD EPYC, Intel Xeon).", "optB88-vdW single point on a slab in our DFT code, with a search for lower electronic states, 2 runs (112 to 120 atoms): 50 to 81 s each on 16 vCPUs (AMD EPYC, Intel Xeon).", "RPBE single point on a slab in our DFT code, with a search for lower electronic states, 2 runs (112 to 120 atoms): 77 to 114 s each on 16 vCPUs (Intel Xeon).", "rev-vdW-DF2 force constants of an adsorbate by finite differences in our DFT code, 2 runs (120 atoms): 322 to 1,005 s each on 16 vCPUs (AMD EPYC, Intel Xeon)."]}